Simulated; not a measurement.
{"formula": "MgNi3C", "space_group": "Pm-3m", "property": "the elastic constants, and the bulk, shear and Young's moduli, in HSE06", "method": {"name": "small strains in HSE06, starting from the crystal as relaxed in HSE06", "program": "dft", "run_in": "HSE06", "in_general": "The crystal is relaxed in HSE06, with D3 dispersion if its ground state is in HSE06+D3 or has layers, chains or molecules, and strained slightly along each independent direction, in its magnetic order. Each cell's atoms are relaxed on a coarse k-mesh, and r²SCAN's change of stress on a fine one corrects for that, except in magnetic, correlated or nearly gapless insulators. The moduli are Hill's means at 0 K. The DFT code relaxes the crystal and each strained cell's atoms, and gives the stresses. Our own scripts combine them and fit the constants.", "caveats": ["Those differ slightly, which adds to the error of any difference between the runs, and can by itself fail a check."]}, "caution": "Some of these results are doubtful; see the notes after them.", "values": {"bulk_modulus_in_HSE06_in_GPa": null, "shear_modulus_in_HSE06_in_GPa": null, "Young's_modulus_in_HSE06_in_GPa": null}, "structure": {"cell": {"a": 3.777}, "sites": [["Mg", "1a", 0, 0, 0], ["Ni", "3c", 0, 0.5, 0.5], ["C", "1b", 0.5, 0.5, 0.5]], "relaxed_in": "HSE06", "starting_structure": "a calculated one from the Materials Project"}, "notes_on_the_results": {"notes": ["There are no reliable elastic constants in HSE06. A strained cell lies 32.4 meV per atom lower than it would if its stress were linear in the strain, so the stresses give no reliable elastic constants. That can happen where a strain lets an open shell's orbitals or spins settle into another state, or where the crystal is near an instability.", "A linear fit to the stresses all the same gives, in GPa, C₁₁ = 107, C₁₂ = 265, C₄₄ = 40.8 (atoms relaxed under strains of about 2%). By those the crystal would be mechanically unstable. These numbers may be far off, and don't count as results."]}, "run_times": {"this_calculation": ["r²SCAN relaxation in a fixed cell for the elastic constants, 4 runs (5 atoms, 18×18×18 k-mesh, spin-polarised, 1 step): 12 to 78 s each on 16 vCPUs (AMD EPYC), summing to 2.8 min.", "HSE06 relaxation in a fixed cell for the elastic constants, 3 runs (5 atoms, 256 k-points, spin-polarised, 1 step): 47 s to 3.3 min each on 16 vCPUs (AMD EPYC), summing to 7.3 min.", "r²SCAN single point for the elastic constants, 10 runs (5 atoms, spin-polarised): from 4 s (256 k-points) to 9 s (500 k-points) on 4 vCPUs (AMD EPYC), summing to 73 s.", "r²SCAN single point for the elastic constants, 2 runs (5 atoms, 18×18×18 k-mesh, spin-polarised): 38 to 47 s each on 4 vCPUs (AMD EPYC).", "r²SCAN single point for the elastic constants, 4 runs (5 atoms, 18×18×18 k-mesh, spin-polarised): 51 s to 1.7 min each on 16 vCPUs, summing to 4.4 min.", "HSE06 single point for the elastic constants, 2 runs (5 atoms, 500 k-points, spin-polarised): 5.8 to 8.0 min each on 16 vCPUs.", "Together these used 7.7 vCPU-hours."]}}